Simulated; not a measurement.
{"formula": "Ni6Zn5In", "space_group": "Immm", "property": "orbital make-up of the electronic states", "method": {"name": "r²SCAN, with Löwdin's projections of the states", "program": "our DFT code", "known_error": "In our tests on 61 crystals, our DFT code and VASP agreed within 0.05 eV on a centre and 1 point on a share nine times in ten, but another choice of orbitals often changes a share by 10 to 60% of itself, and typically moves a centre by 0.1 eV, or by 0.3 for an early metal's d and 0.7 for a metal's p."}, "notes": ["Our DFT code projects the states on free atoms' orbitals, made orthogonal by Löwdin's method, and our own script averages over energy, so counts and shares are approximate.", "A shell's centre is the mean energy of the middle 80% of its filled states, over all its element's atoms, and its marks are the means around their 10% and 90% points. Its count includes its share of the bonds, so a formally empty shell has one too.", "In our tests against measurement (in arXiv:1505.05245 and arXiv:2007.11150), r²SCAN put the d states of Zn and Cd 1.6 to 3.2 eV too high.", "Energies are from the Fermi level, and states are counted down to −12 eV, or −17 for Zn 3d, In 5s and In 5p. A shell may have gaps between its marks, so its centre is a mean and needn't be a level. Weight in a distant band can pull a mark far out, and the centre too.", "Densities of states are of both spins, and are converged to about 5%, except beside narrow peaks and in dips. Those at the Fermi level are averaged over about 0.1 eV, so beside a steep edge they take in its tail.", "The rest of the states lies in shells that aren't named, such as most elements' outer s, or in no orbital, as between the atoms. Most metals' empty p shells aren't projected on, so their neighbours' counts and shares take in part of that weight.", "These states are calculated without spin–orbit coupling, which would split In 5p."], "structure": {"cell": {"a": 3.835, "b": 6.6, "c": 11.55}, "sites": [["Ni", "4g", 0, 0.2334, 0], ["Ni", "8l", 0, 0.2572, 0.3303], ["Zn", "2b", 0, 0.5, 0.5], ["Zn", "4i", 0, 0, 0.1693], ["Zn", "4j", 0.5, 0, 0.3301], ["In", "2c", 0.5, 0.5, 0]], "relaxed_in": "r²SCAN", "starting_structure": "a calculated one from the Alexandria database"}, "values": {"filled_shells": {"Ni 3d": {"electrons_per_atom": 9.0, "centre_eV": -1.8, "lower_mark_eV": -3.3, "upper_mark_eV": -1.0}, "Zn 3d": {"electrons_per_atom": 10.0, "centre_eV": -7.48, "lower_mark_eV": -7.9, "upper_mark_eV": -6.9}, "In 5s": {"electrons_per_atom": 1.4, "centre_eV": -6.96, "lower_mark_eV": -9.9, "upper_mark_eV": -2.8}, "In 5p": {"electrons_per_atom": 3.0, "centre_eV": -4.25, "lower_mark_eV": -8.1, "upper_mark_eV": -1.2}}, "states_at_the_fermi_level_per_eV_per_atom": 0.3, "mean_states_per_eV_per_atom_in_ranges_from_the_fermi_level": {"−1.5 to 0 eV": 1.45, "−0.3 to 0 eV": 0.3, "0 to 0.3 eV": 0.36, "0 to 1.5 eV": 0.34}, "shares_at_the_fermi_level_percent": {"Ni 3d": 56, "In 5p": 10, "Zn 3d": 1, "In 5s": 1, "the rest": 32}, "states_at_the_fermi_level_per_eV_per_atom_of_its_element": {"Ni 3d": 0.34, "Zn 3d": 0.01, "In 5s": 0.048, "In 5p": 0.35}}, "ground_state": {"method": "r²SCAN", "program": "our DFT code", "energy_above_hull_meV_per_atom": 38, "magnetic_order": "none"}, "notes_on_the_results": {"notes": ["Within 1.5 eV of the Fermi level the density of states, per eV and atom and averaged over about 0.1 eV, is highest (3.68) at −1.20 eV. It stays above half of that from −1.58 to −0.98 eV, which reaches beyond those 1.5 eV. Within 1.5 eV of the Fermi level it is lowest (0.24) at the upper end of that range."]}, "run_times": {"this_property": ["Our DFT code, r²SCAN single point with density of states (12 atoms, 10×10×10 k-mesh, 18×18×18 k-mesh for the density of states): 55 s on 16 vCPUs (AMD EPYC)."]}}